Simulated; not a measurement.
{"material": "amorphous SiO₂/largely crystalline HfO₂ with an oxide layer of Ge", "family": "dipole layers between amorphous silica and largely crystalline hafnia", "design": {"dopant": "Ge", "codopant": null, "share": 50}, "added_cations_1e14_per_cm2": {"Ge": 7.26}, "method": "Learned potentials made this structure. NEP89 quenched the two films, and PET-MAD relaxed them, and then, with every mass set to 25 u, melted the middle of the stack at 5000 K, held it at 3200 K for 4.5 ps, cooled it to 1400 K in 9 ps and then to 100 K, and relaxed it. r²SCAN at 500 eV (PAW, Γ point, dipole correction) then relaxed it for up to 12 steps, towards 0.12 eV/Å. Atoms tagged 0 stayed where the potentials put them, and those tagged 2 moved as one body. The undoped stacks' and crystalline oxides' values were calculated beforehand in the DFT code, with the same PAW files. A threshold shift is the vacuum step of a blank, which is the same stack with a layer of HfO₂, less this stack's.", "check_against_measurements": "This method missed its check: for six elements, differences between mean shifts were 0.32 V off, where 0.25 was allowed and predicting no change gives 0.44. That supports a large change's direction, and not its size. The other quantities are unchecked. No measured shift was compared for Ge.", "limits": "There is no silicon channel, gate metal or fixed charge, and the layer was put at the interface by hand. The potentials have no explicit long-range electrostatics. PET-MAD's energies favour large dipoles more than r²SCAN's do, so it probably exaggerates differences between layers. The slab's free faces can set its gap. The melt's height is fixed by an assumed volume for each oxide, which the added thickness mostly repeats.", "note": "This is one small glass. Its step scatters from glass to glass by 0.6 to 1.2 V, depending on the layer, so only the mean of many is a prediction. A state's shares are as the DFT code divides it among the atoms, and another division would give other shares.", "zero_of_the_shifts": "The blank only adds HfO₂ to HfO₂, which should shift nothing, yet its vacuum step lies 0.26 ± 0.05 V from that of the stack with no layer, for an unknown cause. So the zero of these shifts is unsure by about that much, and those from the blank were mostly more negative than the measured ones.", "threshold_shift_of_all_cells_V": {"mean": 0.011, "standard_error": 0.078, "cells": 122, "mean_from_the_stack_with_no_layer": 0.277}, "r2SCAN": {"vacuum_step_hafnia_less_silica_eV": -1.761, "slab_gap_eV": 3.277, "highest_filled_state_shares": {"O": 0.95, "Si": 0.05, "Hf": 0.0, "Ge": 0.0}, "lowest_empty_state_shares": {"O": 0.56, "Si": 0.03, "Hf": 0.17, "Ge": 0.24}, "threshold_shift_V": 0.706, "largest_force_left_eV_per_angstrom": 0.069, "dopants": {"Ge": {"effective_coordination_number": 4.3, "oxygen_bond_angstrom": 1.785, "share_of_its_oxygens_on_Si": 0.37, "share_of_its_oxygens_on_Hf": 0.53}}, "Si_O_Si_bridges": 41, "oxygens_on_one_Si": 13, "O_O_bonds": 0}, "structure_from_the_learned_potentials": {"cell_angstrom": [10.5, 10.5, 29.0], "elements": "O Si O O O Si Si Si Si O O Si O O Si O O Si O O O Si O O O O O Si Si Si O O O O O Si O Si O Si O O O Si Si O O O Si Si O O Si O Si O O O O O O Si O O Si O O O O O O Si Hf O O Hf O Hf O Hf O O Hf O Hf O O O O O Hf Hf Hf O O Hf O O O Hf O Hf O Hf O O O O Hf Hf Hf Hf O Hf O O O Hf O O O O O Hf O Hf O O O O Hf O O O O Hf O O O O O Hf O O O O Ge O O Ge Ge O O O Ge O O Ge O Ge O O Ge O O O O Ge", "tags": "000101101000011110101101111000110100010111000001100111101000011001010111222211211122221111112221221122221111221112222112212122111112211121222211111111111111111111111111", "positions_angstrom": [[9.705, 2.914, 5.446], [5.353, 4.503, 6.857], [2.316, 9.972, 5.971], [6.219, 4.114, 10.926], [0.91, 6.389, 7.786], [9.904, 7.747, 13.447], [8.702, 9.6, 11.088], [0.956, 6.766, 6.187], [1.942, 7.17, 11.767], [6.154, 0.969, 8.052], [7.594, 1.298, 5.884], [10.492, 2.656, 8.596], [0.578, 3.699, 7.501], [8.15, 8.31, 10.322], [5.225, 3.614, 12.091], [1.531, 7.242, 10.195], [7.498, 0.205, 11.262], [9.18, 1.547, 6.222], [9.993, 10.283, 10.301], [6.654, 5.392, 6.477], [1.204, 4.105, 11.839], [2.746, 10.02, 12.024], [1.204, 1.643, 8.974], [1.623, 0.04, 13.129], [7.582, 1.22, 15.624], [5.827, 2.265, 12.768], [9.21, 4.119, 12.495], [7.882, 5.614, 7.483], [3.874, 9.891, 6.507], [2.011, 6.292, 8.972], [9.288, 8.965, 12.533], [6.194, 6.516, 9.885], [5.508, 2.968, 6.34], [2.955, 5.913, 11.942], [10.183, 0.298, 5.873], [0.75, 9.684, 6.436], [4.953, 0.424, 5.804], [6.933, 7.892, 9.303], [9.308, 1.839, 7.821], [2.59, 4.528, 11.175], [2.141, 10.306, 10.518], [3.739, 3.448, 11.45], [0.666, 5.363, 5.364], [6.073, 1.426, 6.486], [3.725, 6.947, 6.67], [9.153, 5.271, 6.638], [5.13, 4.514, 8.478], [2.313, 4.82, 9.6], [10.31, 3.371, 11.574], [10.303, 4.247, 6.179], [4.221, 5.457, 6.212], [9.955, 3.306, 9.997], [0.891, 0.066, 9.471], [9.41, 0.763, 14.011], [6.309, 4.934, 9.546], [3.804, 10.355, 8.071], [0.107, 1.881, 12.132], [2.442, 7.147, 5.734], [4.506, 8.368, 6.432], [0.769, 9.697, 8.069], [0.193, 8.203, 5.97], [7.927, 0.078, 14.473], [5.911, 9.127, 9.17], [7.91, 7.113, 8.133], [4.909, 0.551, 9.021], [2.782, 8.434, 12.228], [7.689, 4.542, 8.704], [5.019, 1.183, 10.436], [3.37, 6.848, 8.266], [4.221, 10.495, 12.446], [8.815, 6.549, 13.798], [0.458, 1.078, 13.468], [0.83, 6.553, 23.197], [0.822, 2.551, 21.629], [0.83, 5.076, 21.814], [4.328, 1.299, 23.21], [9.599, 3.604, 20.085], [9.48, 2.302, 15.802], [2.58, 5.402, 23.63], [0.78, 2.864, 19.26], [7.875, 4.729, 18.339], [8.052, 6.554, 16.553], [6.078, 3.962, 22.103], [6.08, 0.151, 23.636], [0.827, 1.296, 23.209], [7.826, 10.33, 21.815], [9.955, 0.584, 16.59], [3.784, 0.945, 18.9], [2.484, 9.103, 19.914], [5.924, 8.762, 16.552], [5.959, 5.016, 17.859], [4.292, 2.672, 19.526], [7.829, 6.552, 23.2], [4.325, 7.8, 21.622], [0.828, 10.331, 21.808], [9.592, 5.292, 17.455], [2.577, 2.593, 23.584], [7.824, 2.552, 21.624], [0.91, 6.543, 16.889], [9.717, 10.353, 18.362], [6.081, 7.842, 23.577], [7.828, 1.301, 23.208], [4.329, 10.327, 21.821], [2.578, 3.96, 22.108], [2.54, 3.477, 20.027], [9.55, 3.039, 17.646], [3.784, 8.947, 17.856], [9.542, 6.661, 19.078], [6.078, 9.214, 22.105], [9.577, 9.217, 22.094], [6.06, 2.659, 15.574], [2.532, 5.176, 17.46], [6.603, 10.477, 13.6], [4.329, 6.547, 23.205], [2.572, 7.845, 23.575], [9.571, 2.596, 23.586], [7.824, 7.802, 21.615], [0.842, 7.534, 19.487], [4.359, 6.56, 17.4], [9.579, 5.407, 23.628], [4.328, 5.076, 21.814], [6.359, 2.786, 17.529], [9.579, 7.847, 23.565], [4.363, 7.758, 19.393], [4.325, 2.548, 21.624], [2.577, 9.213, 22.1], [2.992, 5.07, 15.473], [0.996, 1.986, 14.784], [6.148, 6.575, 19.201], [6.065, 8.928, 19.993], [7.766, 7.813, 19.548], [9.58, 0.152, 23.625], [6.079, 5.401, 23.628], [9.672, 8.988, 20.002], [8.238, 8.906, 17.863], [7.898, 2.878, 19.304], [2.574, 0.15, 23.628], [4.162, 4.181, 18.194], [7.828, 5.079, 21.812], [0.831, 7.801, 21.611], [6.075, 2.593, 23.579], [9.576, 3.964, 22.109], [6.073, 3.639, 19.961], [0.916, 8.902, 17.796], [7.87, 3.54, 14.766], [10.034, 4.485, 15.465], [4.525, 5.455, 14.746], [5.14, 4.648, 13.335], [1.937, 3.041, 17.22], [8.944, 4.822, 14.087], [4.361, 7.989, 16.256], [1.013, 0.819, 18.962], [2.36, 0.271, 16.624], [8.403, 1.016, 19.164], [1.186, 8.112, 16.148], [5.729, 4.683, 15.859], [8.235, 9.11, 15.055], [2.481, 1.885, 16.017], [0.109, 8.341, 14.814], [5.882, 0.603, 12.048], [2.776, 8.262, 15.499], [0.586, 7.005, 12.623], [2.545, 10.275, 18.382], [4.106, 2.192, 15.441], [4.957, 7.124, 14.759], [2.604, 6.554, 19.259], [0.794, 4.778, 18.49], [7.562, 8.204, 16.36]]}, "structure_after_r2SCAN": {"cell_angstrom": [10.5, 10.5, 29.0], "elements": "O Si O O O Si Si Si Si O O Si O O Si O O Si O O O Si O O O O O Si Si Si O O O O O Si O Si O Si O O O Si Si O O O Si Si O O Si O Si O O O O O O Si O O Si O O O O O O Si Hf O O Hf O Hf O Hf O O Hf O Hf O O O O O Hf Hf Hf O O Hf O O O Hf O Hf O Hf O O O O Hf Hf Hf Hf O Hf O O O Hf O O O O O Hf O Hf O O O O Hf O O O O Hf O O O O O Hf O O O O Ge O O Ge Ge O O O Ge O O Ge O Ge O O Ge O O O O Ge", "tags": "000101101000011110101101111000110100010111000001100111101000011001010111222211211122221111112221221122221111221112222112212122111112211121222211111111111111111111111111", "positions_angstrom": [[9.705, 2.914, 5.446], [5.353, 4.503, 6.857], [2.316, 9.972, 5.971], [6.19, 4.065, 10.892], [0.91, 6.389, 7.786], [9.751, 7.797, 13.319], [8.631, 9.685, 10.998], [0.956, 6.766, 6.187], [1.814, 7.174, 11.769], [6.154, 0.969, 8.052], [7.594, 1.298, 5.884], [10.492, 2.656, 8.596], [0.578, 3.699, 7.501], [8.118, 8.358, 10.277], [5.154, 3.591, 12.022], [1.523, 7.257, 10.178], [7.439, 0.296, 11.158], [9.18, 1.547, 6.222], [9.943, 10.34, 10.243], [6.654, 5.392, 6.477], [1.144, 4.081, 11.856], [2.649, 10.027, 12.012], [1.204, 1.643, 8.974], [1.545, 0.179, 13.064], [7.395, 1.323, 15.378], [5.715, 2.249, 12.765], [9.115, 4.273, 12.335], [7.882, 5.614, 7.483], [3.874, 9.891, 6.507], [2.011, 6.292, 8.972], [9.192, 9.051, 12.446], [6.199, 6.508, 9.889], [5.508, 2.968, 6.34], [2.84, 5.922, 11.993], [10.183, 0.298, 5.873], [0.75, 9.684, 6.436], [4.953, 0.424, 5.804], [6.909, 7.894, 9.284], [9.308, 1.839, 7.821], [2.518, 4.535, 11.194], [2.09, 10.273, 10.494], [3.663, 3.439, 11.41], [0.666, 5.363, 5.364], [6.073, 1.426, 6.486], [3.725, 6.947, 6.67], [9.153, 5.271, 6.638], [5.13, 4.514, 8.478], [2.278, 4.83, 9.62], [10.222, 3.441, 11.509], [10.303, 4.247, 6.179], [4.221, 5.457, 6.212], [9.933, 3.384, 9.931], [0.863, 0.073, 9.45], [9.285, 0.779, 13.893], [6.31, 4.927, 9.537], [3.804, 10.355, 8.071], [-0.096, 1.936, 12.048], [2.442, 7.147, 5.734], [4.506, 8.368, 6.432], [0.769, 9.697, 8.069], [0.193, 8.203, 5.97], [7.809, 0.101, 14.345], [5.873, 9.127, 9.171], [7.91, 7.113, 8.133], [4.909, 0.551, 9.021], [2.564, 8.455, 12.314], [7.689, 4.542, 8.704], [4.962, 1.22, 10.42], [3.37, 6.848, 8.266], [4.15, 10.446, 12.373], [8.612, 6.662, 13.715], [0.318, 1.143, 13.368], [0.666, 6.614, 22.983], [0.657, 2.611, 21.415], [0.665, 5.137, 21.599], [4.164, 1.36, 22.996], [9.444, 3.68, 19.878], [9.273, 2.387, 15.632], [2.415, 5.463, 23.415], [0.624, 2.926, 19.081], [7.778, 4.856, 18.225], [7.421, 6.675, 16.595], [5.913, 4.023, 21.889], [5.915, 0.211, 23.422], [0.662, 1.356, 22.995], [7.661, 10.39, 21.601], [9.733, 0.694, 16.434], [3.606, 1.076, 18.702], [2.297, 9.201, 19.714], [5.636, 9.104, 16.202], [5.919, 5.2, 17.576], [4.13, 2.812, 19.294], [7.664, 6.612, 22.986], [4.16, 7.86, 21.408], [0.664, 10.392, 21.594], [9.511, 5.331, 17.326], [2.412, 2.653, 23.37], [7.659, 2.613, 21.41], [0.768, 6.613, 16.7], [9.515, 10.405, 18.182], [5.916, 7.902, 23.363], [7.663, 1.361, 22.994], [4.164, 10.388, 21.607], [2.414, 4.021, 21.894], [2.383, 3.588, 19.813], [9.443, 3.15, 17.461], [3.576, 9.062, 17.665], [9.401, 6.786, 18.828], [5.913, 9.274, 21.891], [9.413, 9.277, 21.88], [5.876, 2.789, 15.3], [2.427, 5.264, 17.29], [6.53, 10.353, 13.44], [4.164, 6.607, 22.99], [2.407, 7.905, 23.361], [9.406, 2.657, 23.372], [7.659, 7.862, 21.401], [0.697, 7.627, 19.283], [4.253, 6.745, 17.188], [9.415, 5.468, 23.413], [4.163, 5.136, 21.6], [6.306, 2.97, 17.255], [9.414, 7.908, 23.351], [4.202, 7.856, 19.185], [4.16, 2.609, 21.41], [2.412, 9.274, 21.886], [2.826, 5.212, 15.293], [0.8, 2.116, 14.659], [5.922, 6.61, 19.111], [5.905, 9.002, 19.767], [7.573, 7.808, 19.332], [9.415, 0.213, 23.411], [5.914, 5.461, 23.414], [9.508, 9.052, 19.802], [7.962, 9.023, 17.715], [7.726, 2.966, 19.097], [2.409, 0.211, 23.414], [4.091, 4.359, 18.003], [7.663, 5.14, 21.598], [0.666, 7.862, 21.397], [5.91, 2.654, 23.365], [9.412, 4.025, 21.894], [5.924, 3.661, 19.778], [0.716, 8.984, 17.593], [7.693, 3.652, 14.54], [9.821, 4.618, 15.321], [4.345, 5.582, 14.533], [5.051, 4.672, 13.216], [1.834, 3.152, 17.079], [8.77, 4.929, 13.918], [4.16, 8.153, 16.027], [0.831, 0.893, 18.771], [2.173, 0.392, 16.439], [8.257, 1.114, 18.968], [1.022, 8.193, 15.979], [5.52, 4.782, 15.633], [8.124, 9.174, 15.02], [2.311, 2.003, 15.84], [-0.039, 8.425, 14.648], [5.804, 0.589, 11.98], [2.581, 8.391, 15.287], [0.395, 6.968, 12.52], [2.379, 10.397, 18.188], [3.911, 2.315, 15.221], [4.79, 7.245, 14.557], [2.458, 6.651, 19.058], [0.664, 4.876, 18.342], [7.204, 8.367, 16.231]]}, "run_times": ["melt and quench of 2 cells with the learned potential PET-MAD, 64 runs (168 atoms): 2,081 to 5,471 s each on 4 vCPUs (AMD EPYC, Intel Xeon).", "r²SCAN relaxation, 127 runs (168 atoms): 105 to 749 s each on 16 vCPUs (AMD EPYC, Intel Xeon).", "HSE06 single point, 4 runs (168 atoms): 431 to 1,491 s each on 16 vCPUs (AMD EPYC, Intel Xeon)."]}